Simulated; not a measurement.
{"material": "amorphous Sb₄₀Se₆₀", "family": "selector and phase-change alloys", "design": {"base": "Se", "second": "Sb", "second_percent": 40, "third": null, "third_percent": 0, "fourth": null, "fourth_percent": 0}, "nominal_atomic_percent": {"Sb": 40.0, "Se": 60.0}, "method": "One cell of this glass, which learned potentials quenched from the melt and DFT then relaxed. One cell's values scatter about the glass's. The melts were cooled under a load, which was chosen to bring six trial glasses near their measured densities. So fast a quench leaves more disorder than a real glass has, and the composition may really crystallise or unmix. VASP then calculated the cells in r²SCAN+rVV10 at one k-point, without spin. A cell counts as relaxed if no force is over 0.15 eV/Å. A learned potential proposes how the ions follow a strain or a field, and directions in which it slides are pinned. That can leave one cell's modulus a fifth too high. The moduli are Voigt's averages, an upper bound. Neighbours are counted within 0.4 Å of the sum of their covalent radii but not across four-membered rings, and their means are over the atoms. The mean bond length averages each kind of bond's median. The formation energy is from the elements' crystals and molecules, whose runs had their own cutoff and k-meshes, with no correction. The electrons' responses are plain r²SCAN's. The spectrum is of independent electrons on a finer mesh, with the empty bands raised by HSE06's shift. Tauc's line is fitted where α is 100,000 to 400,000 per cm. The index is at 1550 nm, from that spectrum alone. The index leaves out the defects' absorption, below the Tauc gap or under 0.25 eV in r²SCAN. A nearly gapless cell's index can be a fifth from the others'.", "check_against_measurements": {"summary": "Against measurements on chalcogenide films and glasses, this method's mean error, and its root-mean-square error in a change, were: density 3% low and 4% (32 cases, and 1 with no value); Young's modulus 14% low and 20% (32 cases); index 7% high and 11% (18 cases); dielectric constant κ 4% high and 24% (8 cases, and 2 with no value); Tauc gap 22% low and 29% (27 cases). Over amorphous materials of all sorts, they were 1% high and 2% for 50 bond lengths, and 1% high and 13% for 53 coordination numbers. Between like materials the Tauc gap did no better than predicting no change. There were too few cases to judge dielectric constant κ. No formation energy or thermal conductivity was compared.", "properties": {"density": {"bar": "met", "least_change_taken_as_resolved": "10%"}, "Young's modulus": {"bar": "missed, with an error in a change of 20%, against a bar of 13% and 44% for predicting no change", "least_change_taken_as_resolved": "22%"}, "refractive index": {"bar": "missed, with an error in a change of 11%, against a bar of 3.5% and 22% for predicting no change", "least_change_taken_as_resolved": "13%"}, "mean bond length": {"bar": "missed, with an error in a change of 2.7% among films, against a bar of 2% and 22% for predicting no change", "least_change_taken_as_resolved": "4%"}, "mean coordination number": {"bar": "missed, with an error in a change of 13% (15% among films), against a bar of 10% and 69% for predicting no change", "least_change_taken_as_resolved": "17%"}}, "failed": {"Tauc gap, between like materials": "an error in a change of 29%, against a bar of 9% and 24% for predicting no change"}}, "atoms_in_the_cell": {"Sb": 40, "Se": 60}, "density_g_per_cm3": 5.224, "youngs_modulus_gpa": 19.489, "mean_coordination": 2.56, "mean_bond_length_angstrom": 2.64, "formation_energy_ev_per_atom": -0.203, "static_dielectric_constant": 28.091, "refractive_index": 3.318, "tauc_gap_ev": 1.511, "bulk_modulus_gpa": 17.72, "shear_modulus_gpa": 7.401, "electronic_dielectric_constant": 10.516, "hse06_gap_between_levels_at_gamma_ev": 1.445, "failures": [], "structure_from_the_learned_potential": {"cubic_cell_side_angstrom": 14.411, "positions_angstrom": {"Sb": [[13.741, 3.919, 0.526], [10.79, 9.465, 7.343], [11.845, 11.355, 10.648], [0.939, 0.217, 10.644], [7.007, 1.952, 8.29], [5.149, 4.013, 5.107], [13.395, 7.183, 8.835], [2.781, 0.929, 0.607], [14.288, 13.243, 2.794], [1.445, 10.007, 10.17], [4.912, 9.385, 11.491], [7.53, 7.369, 0.64], [12.263, 0.701, 13.097], [9.497, 14.191, 10.138], [8.768, 2.335, 13.891], [12.741, 2.207, 4.127], [1.063, 7.521, 0.119], [12.107, 10.279, 4.01], [10.957, 4.896, 11.564], [9.187, 6.649, 8.628], [5.47, 7.271, 7.711], [4.408, 1.697, 10.537], [1.022, 7.484, 5.085], [11.41, 7.233, 1.018], [4.04, 6.743, 2.724], [4.886, 12.086, 0.318], [4.981, 13.924, 5.802], [7.497, 11.152, 3.622], [1.212, 4.127, 6.832], [5.906, 5.161, 11.712], [6.389, 0.868, 2.35], [13.759, 10.503, 14.13], [9.879, 11.039, 0.7], [11.554, 3.29, 8.098], [8.365, 10.653, 11.677], [6.616, 11.109, 7.794], [9.821, 4.827, 4.52], [1.999, 4.401, 11.582], [14.337, 13.206, 6.779], [2.413, 11.476, 4.394]], "Se": [[1.727, 14.006, 4.982], [12.998, 10.269, 8.545], [10.217, 2.293, 4.812], [13.942, 2.026, 6.527], [8.953, 4.873, 13.35], [0.362, 7.711, 10.971], [14.159, 11.8, 11.818], [13.708, 8.03, 2.045], [10.654, 7.443, 10.645], [11.499, 5.382, 6.553], [11.577, 5.052, 2.694], [14.233, 2.468, 12.813], [3.951, 11.523, 6.471], [11.118, 1.873, 0.702], [1.71, 2.557, 9.633], [7.388, 9.959, 0.126], [13.307, 4.596, 9.598], [7.377, 3.163, 1.564], [5.484, 14.188, 8.343], [1.391, 7.253, 7.638], [5.157, 12.125, 2.927], [3.548, 2.876, 6.785], [9.25, 0.812, 7.749], [9.249, 4.188, 9.467], [3.278, 14.069, 11.687], [12.465, 12.43, 0.863], [2.914, 8.765, 1.519], [7.201, 8.916, 6.523], [10.584, 11.483, 5.774], [3.997, 9.586, 9.102], [0.37, 10.737, 5.886], [9.449, 12.705, 12.815], [6.775, 2.022, 5.244], [6.051, 11.759, 11.396], [2.653, 10.213, 12.472], [1.78, 13.191, 8.641], [8.94, 12.891, 2.395], [5.328, 6.691, 13.789], [0.352, 1.149, 1.79], [4.061, 3.211, 12.762], [3.924, 1.613, 2.85], [6.474, 7.614, 2.991], [1.774, 5.046, 0.592], [7.03, 1.428, 11.019], [12.237, 14.061, 4.157], [7.454, 12.777, 5.773], [12.015, 13.658, 9.489], [9.045, 11.372, 9.049], [5.722, 0.106, 14.259], [3.663, 7.867, 5.054], [1.046, 4.947, 4.381], [3.786, 5.933, 10.363], [6.833, 5.22, 6.753], [12.193, 8.14, 5.466], [10.709, 1.923, 11.377], [6.992, 7.333, 9.985], [11.695, 9.248, 13.291], [10.076, 9.124, 2.76], [2.378, 12.771, 0.769], [12.899, 5.907, 13.472]]}}, "structure_relaxed_by_dft": {"cubic_cell_side_angstrom": 14.509, "positions_angstrom": {"Sb": [[13.821, 4.005, 0.567], [10.809, 9.579, 7.449], [11.926, 11.428, 10.707], [0.911, 0.197, 10.725], [7.124, 2.021, 8.32], [5.215, 3.992, 5.145], [13.441, 7.167, 8.931], [2.82, 0.804, 0.566], [14.339, 13.294, 2.811], [1.442, 10.031, 10.228], [4.893, 9.376, 11.549], [7.487, 7.424, 0.634], [12.357, 0.817, 13.286], [9.521, 14.262, 10.202], [8.832, 2.392, 13.97], [12.956, 2.176, 4.244], [1.042, 7.614, 0.017], [12.05, 10.389, 4.064], [11.05, 4.83, 11.654], [9.299, 6.662, 8.736], [5.595, 7.318, 7.65], [4.449, 1.674, 10.58], [0.965, 7.349, 5.149], [11.602, 7.303, 1.073], [3.983, 6.992, 2.742], [4.863, 12.036, 0.391], [5.001, 14.092, 5.876], [7.578, 11.269, 3.673], [1.362, 4.103, 6.987], [5.953, 5.114, 11.848], [6.358, 0.846, 2.326], [13.788, 10.648, 14.287], [9.934, 11.09, 0.656], [11.671, 3.276, 8.064], [8.385, 10.631, 11.687], [6.635, 11.244, 7.838], [10.169, 4.987, 4.489], [2.074, 4.402, 11.747], [14.398, 13.156, 6.828], [2.433, 11.474, 4.474]], "Se": [[1.628, 14.017, 4.965], [13.073, 10.356, 8.585], [10.433, 2.437, 4.888], [14.003, 2.028, 6.679], [9.025, 4.926, 13.442], [0.364, 7.734, 11.034], [14.207, 11.868, 11.909], [13.88, 8.251, 2.014], [10.783, 7.403, 10.755], [11.64, 5.469, 6.655], [12.231, 5.387, 3.034], [14.242, 2.61, 12.871], [3.951, 11.695, 6.573], [11.193, 2.106, 0.736], [1.729, 2.576, 9.785], [7.429, 9.969, 14.462], [13.391, 4.574, 9.651], [7.259, 3.157, 1.442], [5.613, 14.334, 8.417], [1.361, 7.096, 7.707], [5.181, 12.13, 2.991], [3.742, 2.952, 7.01], [9.354, 0.831, 7.818], [9.353, 4.192, 9.568], [3.271, 14.132, 11.737], [12.408, 12.549, 0.895], [2.974, 8.904, 1.314], [7.234, 9.044, 6.512], [10.56, 11.594, 5.867], [3.919, 9.516, 9.18], [0.42, 10.699, 5.96], [9.475, 12.68, 12.828], [6.848, 2.011, 5.227], [6.067, 11.728, 11.358], [2.635, 10.279, 12.523], [1.762, 13.347, 8.67], [8.955, 12.981, 2.352], [5.32, 6.661, 13.909], [0.277, 0.993, 1.583], [4.163, 3.181, 12.863], [3.885, 1.562, 2.84], [6.416, 7.874, 2.969], [1.771, 5.167, 0.595], [7.097, 1.597, 11.053], [12.288, 14.178, 4.162], [7.451, 12.922, 5.825], [12.037, 13.716, 9.528], [9.036, 11.516, 9.067], [5.645, 14.468, 14.366], [3.481, 8.195, 5.025], [1.427, 4.845, 4.486], [3.836, 5.917, 10.495], [6.992, 5.356, 6.565], [12.164, 8.278, 5.561], [10.791, 1.884, 11.462], [7.018, 7.348, 9.947], [11.775, 9.298, 13.45], [10.101, 9.191, 2.773], [2.378, 12.763, 0.871], [13.014, 5.997, 13.593]]}}, "run_times": ["melt and quench on a learned NEP in LAMMPS, and an anneal on PET-MAD-S 1.6, 6 runs (100 atoms): 774 to 1,370 s each on 4 vCPUs (AMD EPYC, Intel Xeon).", "r²SCAN+rVV10 relaxation in VASP, 6 runs (100 atoms): 333 to 1,267 s each on 16 vCPUs (AMD EPYC, Intel Xeon).", "r²SCAN response to a field in VASP, 3 runs (100 atoms): 1,428 to 6,536 s each on 16 vCPUs (AMD EPYC, Intel Xeon).", "r²SCAN+rVV10 force constants in VASP, 3 runs (100 atoms): 419 to 495 s each on 16 vCPUs (AMD EPYC, Intel Xeon).", "r²SCAN+rVV10 elastic constants in VASP, 6 runs (100 atoms): 641 to 1,276 s each on 16 vCPUs (AMD EPYC, Intel Xeon).", "HSE06 levels in VASP, 4 runs (100 atoms): 137 to 197 s each on 16 vCPUs (AMD EPYC, Intel Xeon).", "r²SCAN optical spectrum in VASP, 4 runs (100 atoms): 421 to 654 s each on 16 vCPUs (AMD EPYC, Intel Xeon).", "r²SCAN response to a field in VASP, with no result: 73 s on 16 vCPUs (Intel Xeon)."]}